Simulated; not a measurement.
{"formula": "KCaCuH4", "space_group": "P2_1/m", "property": "effective masses", "method": {"name": "r²SCAN without spin–orbit coupling or phonons, as the bare bands' conductivity masses, averaged over each edge's carriers at 300 K", "program": "The DFT code and BoltzTraP2 26.3.1", "known_error": "We have no test on bands as narrow as its holes', whose masses depend strongly on the functional, and whose real carriers often hop as small polarons, while in our tests the electrons' masses of 12 semiconductors were 8% off HSE06's."}, "notes": ["A carrier's mass is the harmonic mean over directions.", "The distance to the next band is the least at one k-point, among the states within 0.1 eV of the edge.", "Coordinates of k are in the reciprocal axes of the conventional cell.", "The remaining notes are on the crystal's structure and ground state.", "The gap in r²SCAN is typically 20 to 30% too narrow, by our tests."], "values": {"electron_mass_mₑ": 0.73, "electron_masses_by_direction_mₑ": {"along b": 0.69, "normal to the ab plane": 0.71, "along a": 0.81}, "electron_density_of_states_mass_mₑ": 1.8, "effective_density_of_conduction_states_at_300_K_per_cm3": 6.1e+19, "conduction_bottom_at": "near k = (0.36, 0.33, −0.03)", "distance_to_the_next_conduction_band_eV": 0.22, "hole_mass_mₑ": 3.7, "hole_masses_by_direction_mₑ": {"along b": 2.2, "at 5° from c": 5.0, "at 5° from the normal to the bc plane": 6.3}, "hole_density_of_states_mass_mₑ": 8.8, "effective_density_of_valence_states_at_300_K_per_cm3": 6.5e+20, "valence_top_at": "near k = (0.4, 0.2, 0)", "distance_to_the_next_valence_band_eV": 0.03}, "structure": {"cell": {"a": 5.214, "b": 5.3, "c": 7.406, "beta": 97.08}, "sites": [["K", "2e", 0.2386, 0.25, 0.3994], ["Ca", "2e", 0.7194, 0.25, 0.9801], ["Cu", "2e", 0.2002, 0.25, 0.8153], ["H", "2e", 0.1888, 0.25, 0.033], ["H", "2e", 0.9155, 0.25, 0.7058], ["H", "4f", 0.3814, 0.0119, 0.7792]], "relaxed_in": "r²SCAN", "starting_structure": "a calculated one from the Alexandria database"}, "ground_state": {"method": "r²SCAN", "program": "dft", "energy_above_hull_meV_per_atom": 0, "magnetic_order": "none"}, "run_times": {"this_property": ["r²SCAN single point with band energies, 5 runs (14 atoms, 48 k-points): from 7 s (bands at 84 k-points) to 11 s (bands at 320 k-points) on 16 vCPUs, summing to 47 s.", "r²SCAN single point with band energies (14 atoms, 48 k-points, bands at 2 k-points): 7 s on 4 vCPUs (AMD EPYC).", "BoltzTraP2, band interpolation and Boltzmann transport (14 atoms, 6 bands, 571 irreducible k-points): 7 s on 4 vCPUs (Intel Xeon).", "Together these used 13 vCPU-minutes."]}}